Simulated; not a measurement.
{"formula": "Ra2NiTe3O12", "space_group": "R-3m", "property": "Bader charges", "method": {"name": "r²SCAN+U (U = 2.4 eV on Ni), with Bader's analysis of the density", "program": "our DFT code", "known_error": "In our tests on over 100 crystals, our DFT code's and VASP's mean charges of an element differed by 0.01 e in the median, and by about 0.3 e at most, in perchlorates, where our DFT code's match a calculation with all the electrons."}, "notes": ["Sites are numbered by element in the order of the structure's list, and are given only where an element's atoms differ by 0.05 e or more.", "A Bader charge is not an oxidation state: in a salt it's usually smaller, and in an alloy it also counts how the atoms share the space.", "Our own script averages the atoms' charges, and gives any maximum of the density on a bond between two like atoms of a non-metal or metalloid to those atoms.", "The values leave out spin–orbit coupling.", "The remaining notes are on the crystal's structure and ground state.", "Nearly all the compounds of Ra from which the hull is built are copies of like elements' compounds, so a missing competing phase is likelier than usual.", "In our tests on oxides of divalent Mn or Ni, the gap in r²SCAN with a U was mostly too narrow, by up to 1.8 eV.", "r²SCAN+U can choose the wrong magnetic order, or give one to a crystal that really has none."], "caution": "The crystal's structure or ground state is in some doubt; see the notes after the results.", "values": {"mean_charges_e": {"Ra": 1.74, "Ni": 1.41, "Te": 3.44, "O": -1.27}, "charges_of_unlike_sites_e": {"O1": -1.3, "O2": -1.24}, "mean_basin_volumes_Å3": {"Ra": 30.9, "Ni": 8.7, "Te": 8.5, "O": 13.8}}, "structure": {"cell": {"a": 7.281, "c": 17.09}, "sites": [["Ra", "6c", 0, 0, 0.3655], ["Ni", "3a", 0, 0, 0], ["Te", "9d", 0.5, 0, 0.5], ["O", "18h", 0.1325, 0.8675, 0.1888], ["O", "18h", 0.1405, 0.8595, 0.9402]], "relaxed_in": "r²SCAN+U (U = 2.4 eV on Ni)", "starting_structure": "a guess, made by putting other elements into another crystal's structure, with its cell estimated from like compounds, by learned potentials and a fit to DFT's volumes"}, "ground_state": {"method": "r²SCAN+U", "program": "our DFT code", "energy_above_hull_meV_per_atom": 17, "magnetic_order": "antiferromagnetic", "kind_of_order_is_decided_in_this_method": false}, "notes_on_the_results": {"notes": ["The remaining notes are on the crystal's structure and ground state.", "The magnetic order is undecided, since the lowest states are too close to rank with confidence. The spins lie 7.1 Å or more apart and hardly couple, so they would be paramagnetic at all but the lowest temperatures.", "The gap depends on the order: in r²SCAN+U and on the same k-points, another state, with a net moment of 2.0 μB per formula unit, has a gap that is 0.10 eV narrower."]}, "run_times": {"this_property": ["Our DFT code, r²SCAN+U single point with Bader charges (36 atoms, 108 k-points, spin-polarised): 3.4 min on 16 vCPUs (Intel Xeon)."]}}